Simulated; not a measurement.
{"formula": "RbKHI3", "space_group": "Cmcm", "property": "electric field gradients and quadrupole couplings", "method": {"name": "r²SCAN+rVV10", "program": "dft", "known_error": "In our tests on 74 crystals, 83 quadrupole couplings of various elements lay typically 10% from the measured ones, and within 25% four times in five, though small ones can be far off."}, "notes": ["The gradients are for atoms at rest. Vzz is the tensor's principal value of largest size. A coupling is the size of eQVzz/h, for the isotope's tabulated quadrupole moment Q (Stone, IAEA, INDC(NDS)-0833, 2021). A site's number counts its element's sites in the structure's order.", "Spin–orbit coupling is left out, which can move the gradients at and beside I. In our tests it moved some heavy elements' by next to nothing, and Bi's in Bi₂Se₃ by over half.", "Our tests had no ²H.", "The remaining notes are on the crystal's structure and ground state.", "The gap of a halide in r²SCAN+rVV10 is typically 25 to 35% too narrow, by our tests.", "With spin–orbit coupling a gap in r²SCAN+rVV10 is usually too narrow, so it needn't be nearer the real one than the gap without."], "structure": {"cell": {"a": 5.093, "b": 16.96, "c": 11.433}, "sites": [["Rb", "4c", 0, 0.2586, 0.25], ["K", "4a", 0, 0, 0], ["H", "4c", 0, 0.6336, 0.25], ["I", "4c", 0, 0.9009, 0.25], ["I", "8f", 0, 0.3618, 0.5821]], "relaxed_in": "r²SCAN+rVV10", "starting_structure": "a calculated one from the Alexandria database"}, "values": {"sites": {"Rb": {"Vzz_1e21_V_per_m2": 2.8, "asymmetry": 0.53, "isotope": "87Rb", "quadrupole_coupling_size_MHz": 9.04, "highest_NQR_line_MHz": 4.73}, "K": {"Vzz_1e21_V_per_m2": -2.26, "asymmetry": 0.06, "isotope": "39K", "quadrupole_coupling_size_MHz": 3.3, "highest_NQR_line_MHz": 1.65}, "H": {"Vzz_1e21_V_per_m2": 0.39, "asymmetry": 0.06, "isotope": "2H", "quadrupole_coupling_size_MHz": 0.027, "highest_NQR_line_MHz": 0.02}, "I1": {"Vzz_1e21_V_per_m2": 2.18, "asymmetry": 0.59, "Vzz_axis": "along b", "isotope": "127I", "quadrupole_coupling_size_MHz": 36.3, "highest_NQR_line_MHz": 10.3}, "I2": {"Vzz_1e21_V_per_m2": 43.0, "asymmetry": 0.08, "Vzz_axis": "along c (towards a neighbouring H)", "isotope": "127I", "quadrupole_coupling_size_MHz": 715, "highest_NQR_line_MHz": 214}}}, "ground_state": {"method": "r²SCAN+rVV10", "program": "dft", "energy_above_hull_meV_per_atom": 60, "magnetic_order": "none"}, "notes_on_the_results": {"notes": ["By Löwdin's projections, I1's p orbital along the axis of Vzz holds 1.92 electrons, and the two across it 1.93 each on average; I2's p orbital along the axis of Vzz holds 1.54 electrons, and the two across it 1.94 each on average. These counts move charge from anions to cations, so they compare only between sites with like neighbours, and to about 0.03 electron. In our tests such counts followed large changes of a gradient, but not always those of about 10%."]}, "run_times": {"this_property": ["r²SCAN+rVV10 single point with electric field gradients (12 atoms, 96 k-points): 24 s on 4 vCPUs (AMD EPYC).", "r²SCAN+rVV10 single point (12 atoms, 96 k-points): 22 s on 4 vCPUs (AMD EPYC).", "Together these used 3.1 vCPU-minutes."]}}